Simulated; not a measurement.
{"formula": "VAuGa", "space_group": "C2/m", "property": "altermagnetism and spin splitting", "method": {"name": "r²SCAN", "program": "dft", "known_error": "Its classing of a given order agreed with a second analysis for all 137 antiferromagnets in our tests, so it is as sure as the calculated order and structure."}, "notes": ["In the calculated order, spins are opposed in all of the V1–V2 pairs at 2.71 Å and in none of the V1–V1 pairs at 3.62 Å. An element's sites are numbered as they come in the structure. The real crystal's pattern can be another.", "The values leave out spin–orbit coupling.", "The remaining notes are on the crystal's structure and ground state.", "r²SCAN can give a metal moments that are too large, or that the real one lacks, and can choose the wrong order.", "r²SCAN's large moments on V made several metals' volumes over 5% too large in our tests."], "structure": {"cell": {"a": 12.911, "b": 3.625, "c": 4.043, "beta": 96.11}, "sites": [["V", "2a", 0, 0, 0], ["V", "2d", 0, 0.5, 0.5], ["Au", "4i", 0.164, 0, 0.5743], ["Ga", "4i", 0.3459, 0, 0.9383]], "relaxed_in": "r²SCAN", "starting_structure": "a calculated one from the Alexandria database"}, "values": {"is_altermagnet": false, "largest_spin_moment_within_a_sphere_μB": 1.83}, "ground_state": {"method": "r²SCAN", "program": "dft", "energy_above_hull_meV_per_atom": 0, "magnetic_order": "antiferromagnetic"}, "notes_on_the_results": {"notes": ["It isn't an altermagnet, since a translation takes one spin's atoms to the other's, which makes the two spins' bands the same at every k-point. None of the orders that were searched is one."]}}